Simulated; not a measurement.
{"formula": "La3AgO6", "space_group": "P2/m", "property": "point defect", "of": {"defect": "interstitial La"}, "method": {"name": "r²SCAN supercell at one k-point, searched from several starting structures in PBEsol, corrected for its size, and set against HSE06's band edges", "program": "VASP 6.6.1, with our DFT code for the band edges and the permittivity, and pydefect 0.10.1 for the correction"}, "notes": ["Charges from +3 to +1 were calculated, in a supercell of 60 atoms whose images lie 10.5 Å apart. There, at one mean-value k-point, away from Γ, VASP relaxed nine defect structures with PBEsol, and then, with r²SCAN, the best at each charge that the defect held. A relaxation stops, often at its first step in the second functional, once it is predicted to gain under 4 meV more in the first or 8 meV in the second, and that gain is counted. One that runs out of steps may have up to 50 meV left. The size correction (after Kumagai and Oba) uses a static permittivity of 15 to 22 by axis.", "Where La has a partly filled d or f shell, its levels are less sure, since r²SCAN misplaces such a shell.", "The remaining notes are on the crystal's structure and ground state.", "In our tests on oxides and fluorides of Cu or Ag that is beyond divalent, the gap in r²SCAN was typically 45 to 65% narrower than HSE06's, which may itself be too wide."], "caution": "Some of these results are doubtful; see the notes after them.", "values": {"host_band_gap_eV": 2.47, "stable_charges": [3, 2, 1, 0], "further_charges_may_be_stable": true, "transition_levels": [{"charges": "+3/+2", "above_valence_band_eV": 1.2, "below_conduction_band_eV": 1.27}, {"charges": "+2/+1", "above_valence_band_eV": 1.71, "below_conduction_band_eV": 0.76}, {"charges": "+1/0", "above_valence_band_eV": null, "below_conduction_band_eV": null}], "formation_energy_with_fermi_level_at_valence_band_top_eV": {"+3": -2.17, "+2": -0.97, "+1": 0.74, "0": null}, "formation_energy_with_fermi_level_in_mid_gap_eV": 1.5, "growth_for_these_energies": {"chemical_potentials_from_elements_at_0_K_eV": {"La": -8.38}, "in_equilibrium_with": ["solid La₂AgO₄ (structure by analogy)", "solid La₂O₃ from the Materials Project"]}, "unpaired_electrons": {"+3": 0, "+2": 1, "+1": 0}}, "structure": {"cell": {"a": 3.979, "b": 5.754, "c": 6.978, "beta": 104.16}, "sites": [["Ag", "1a", 0, 0, 0], ["La", "1c", 0, 0, 0.5], ["La", "2n", 0.3854, 0.5, 0.2258], ["O", "2l", 0.5, 0.2538, 0.5], ["O", "4o", 0.1375, 0.2487, 0.8332]], "relaxed_in": "r²SCAN", "starting_structure": "a calculated one, made by putting other elements into a structure from the Materials Project or the Crystallography Open Database and relaxing it with the learned potential PET-OMat"}, "ground_state": {"method": "r²SCAN", "program": "our DFT code", "energy_above_hull_meV_per_atom": 0, "magnetic_order": "none"}, "notes_on_the_results": {"notes": ["Aligned by the mean electrostatic potential, HSE06's valence-band top lies 0.76 eV below r²SCAN's, and its conduction-band bottom 0.32 eV above r²SCAN's, whose gap is 1.39 eV with the supercell's settings. Unless it is said below, a deep level stays put while those edges move, so its depth changes by that edge's shift.", "The level (+1/0) isn't settled: at a charge of 0, its electron might trap itself in so polar a crystal, and no distortion that would trap it was calculated. It isn't known whether the defect can turn negative.", "At a charge of +3, it has 6 O at 2.26 to 2.52 Å, and one Ag atom has moved 1.9 Å away from it. At a charge of +2, with one unpaired electron and 68% of the atoms' spin on one Ag and two O, it has 6 O at 2.27 to 2.52 Å, and one Ag atom has moved 1.8 Å away from it. At a charge of +1, it has 6 O at 2.28 to 2.53 Å, and one Ag atom has moved 1.7 Å away from it.", "By these energies the crystal can't form from O₂ at 1000 K and 1 bar (−1.10 eV for O), so the growth that needs the least of that gas is taken, whether or not it is the best. From its element at 0 K, whatever else that would form, it costs 8.38 eV less.", "At a charge of +3 the defect can capture an electron from the conduction-band bottom, which frees 1.26 eV. Its luminescence isn't settled, since with the atoms held the charge of +2 didn't stay on the defect, so these numbers are only for information. The atoms then move, by 2.2 amu^½ Å in mass-weighted distance, and give 0.81 eV to phonons, so the emission peaks at 0.45 eV. Of that relaxation, 0.15 eV is the correction for the cell's size, mostly for the ions' polarisation beyond it. The motion and its forces are only those within the cell. By the forces that set off that motion, the phonons' mean energy is 42 meV, and so the Huang–Rhys factor is 19. That makes the band 0.43 eV wide at half its height in the cold, and 0.53 eV at 300 K. The two states' parabolas cross 0.06 eV up, which is the classical barrier to capture without light. Any error in HSE06's gap passes into these energies.", "These further numbers aren't settled. With a calculated band mass of 1.6 free-electron masses, a hydrogen-like model would bind the electron at a charge of 0 by roughly 0.062 eV.", "These numbers aren't settled, and are only for information. With the Fermi level at the valence-band top, the formation energy came out at 3.14 eV or less at a charge of 0. A bound isn't a run's energy, but that of the next charge with a weakly bound carrier added.", "With the Fermi level less than 0.72 eV above the valence-band top its energy is below zero, so it would form until it had pushed the Fermi level back.", "The size correction reaches 1.8 eV, so the energy at a charge of +3 is less sure. Each charge's spin was chosen at a k-point that splits degenerate levels, and in PBEsol unless another came close there, so a higher one may be the true one. Only its likeliest places were calculated, so a lower one may have been missed. Only the nearest neighbours are listed, so longer bonds may be left out. HSE06 often makes so wide a gap too narrow, by a few tenths of an eV or, in the widest, by over 2 eV, so levels may lie further from one edge or both than is given, and one just inside the true gap may be missed. The edges' error also passes into the formation energies of charged states, and of those with a shallow or localised carrier.", "The remaining notes are on the crystal's structure and ground state.", "The crystal's relaxation began in space group P-1 with 10 atoms in the primitive cell, and ended within 0.03 Å of the higher symmetry of space group P2/m."], "on_the_method": {"known_error": "This sort of defect wasn't checked systematically, but donors' levels deeper than 0.1 eV were 0.4 eV from measured ones on average, and anion vacancies' 0.6 eV; formation energies were 0.5 eV off for Schottky and Frenkel pairs, nearly all in halides, and a like calculation of neutral oxygen vacancies was 0.8 eV off."}}, "run_times": {"this_property": ["Our DFT code, r²SCAN single point (10 atoms, 60 k-points): 18 s on 4 vCPUs (Intel Xeon).", "Our DFT code, r²SCAN single point (10 atoms, 256 k-points): 6 s on 16 vCPUs (AMD EPYC).", "Our DFT code, HSE06 single point with band energies (10 atoms, 108 k-points, bands at 4 k-points): 3.4 min on 16 vCPUs (Intel Xeon).", "Our DFT code, r²SCAN single point with band energies (10 atoms, 128 k-points, bands at 4 k-points): 22 s on 4 vCPUs (Intel Xeon).", "Our DFT code, r²SCAN DFPT Γ-point phonons, permittivity and Born charges with their ground state (10 atoms, 90 k-points, further k-points of its own for the field's response): 38 s on 16 vCPUs (AMD EPYC).", "pydefect, finite-size charge corrections, 14 runs: 2 to 3 s each on 4 vCPUs, summing to 31 s.", "Its runs, timed or not, include those on the perfect crystal, and any on an element, but not those behind its hull of competing phases."]}}